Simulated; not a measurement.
{"formula": "CoPtTe4", "space_group": "P2/m", "property": "orbital make-up of the electronic states", "method": {"name": "r²SCAN+rVV10, with Löwdin's projections of the states", "program": "our DFT code", "known_error": "In our tests on 61 crystals, our DFT code and VASP agreed within 0.05 eV on a centre and 1 point on a share nine times in ten, but another choice of orbitals often changes a share by 10 to 60% of itself, and typically moves a centre by 0.1 eV, or by 0.3 for an early metal's d and 0.7 for a metal's p."}, "notes": ["Our DFT code projects the states on free atoms' orbitals, made orthogonal by Löwdin's method, and our own script averages over energy, so counts and shares are approximate.", "A shell's centre is the mean energy of the middle 80% of its filled states, over all its element's atoms, and its marks are the means around their 10% and 90% points. Its count includes its share of the bonds, so a formally empty shell has one too.", "Energies are from the Fermi level, and states are counted down to −12 eV, or −17 for Te 5s and Te 5p. A shell may have gaps between its marks, so its centre is a mean and needn't be a level. Weight in a distant band can pull a mark far out, and the centre too.", "Densities of states are of both spins, and are converged to about 5%, except beside narrow peaks and in dips. Those at the Fermi level are averaged over about 0.1 eV, so beside a steep edge they take in its tail.", "The rest of the states lies in shells that aren't named, such as most elements' outer s, or in no orbital, as between the atoms. Most metals' empty p shells aren't projected on, so their neighbours' counts and shares take in part of that weight.", "These states are calculated without spin–orbit coupling, which would split Pt 5d and Te 5p."], "structure": {"cell": {"a": 5.35, "b": 3.91, "c": 6.814, "beta": 90.34}, "sites": [["Co", "1a", 0, 0, 0], ["Pt", "1f", 0, 0.5, 0.5], ["Te", "2m", 0.2502, 0, 0.319], ["Te", "2n", 0.2424, 0.5, 0.8474]], "relaxed_in": "r²SCAN+rVV10", "starting_structure": "a calculated one from the Alexandria database"}, "values": {"filled_shells": {"Co 3d": {"electrons_per_atom": 8.0, "centre_eV": -1.66, "lower_mark_eV": -3.4, "upper_mark_eV": -0.8}, "Pt 5d": {"electrons_per_atom": 8.9, "centre_eV": -4.05, "lower_mark_eV": -5.8, "upper_mark_eV": -2.1}, "Te 5s": {"electrons_per_atom": 1.9, "centre_eV": -11.64, "lower_mark_eV": -13.1, "upper_mark_eV": -7.0}, "Te 5p": {"electrons_per_atom": 4.1, "centre_eV": -3.46, "lower_mark_eV": -6.1, "upper_mark_eV": -0.8}}, "states_at_the_fermi_level_per_eV_per_atom": 0.27, "mean_states_per_eV_per_atom_in_ranges_from_the_fermi_level": {"−1.5 to 0 eV": 0.91, "−0.3 to 0 eV": 0.41, "0 to 0.3 eV": 0.21, "0 to 1.5 eV": 0.42}, "shares_at_the_fermi_level_percent": {"Te 5p": 72, "Co 3d": 16, "Pt 5d": 5, "Te 5s": 2, "the rest": 5}, "states_at_the_fermi_level_per_eV_per_atom_of_its_element": {"Co 3d": 0.26, "Pt 5d": 0.081, "Te 5s": 0.009, "Te 5p": 0.3}}, "ground_state": {"method": "r²SCAN+rVV10", "program": "our DFT code", "energy_above_hull_meV_per_atom": 7, "magnetic_order": "none"}, "notes_on_the_results": {"notes": ["Within 1.5 eV of the Fermi level the density of states, per eV and atom and averaged over about 0.1 eV, is highest (1.45) at −0.95 eV. Within 1.5 eV of the Fermi level it is lowest (0.19) at +0.45 eV."]}, "run_times": {"this_property": ["Our DFT code, r²SCAN+rVV10 single point with density of states (6 atoms, 315 k-points, 2,040-point k-mesh for the density of states): 28 s on 16 vCPUs (AMD EPYC)."]}}